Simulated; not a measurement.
{"formula": "RbTl2Sn2Cl7", "space_group": "Imm2", "property": "Mössbauer parameters", "of": {"nucleus": "119Sn"}, "method": {"name": "r²SCAN+rVV10", "program": "dft", "known_error": "In our tests its isomer shifts missed 27 measured ones by 0.12 mm/s on average, and its splittings were typically a quarter off, and too large for tin(II)."}, "notes": ["The parameters are for atoms at rest. Velocities are for the γ ray of 23.87 keV. The splitting has the sign of eQVzz, for the excited level's tabulated quadrupole moment Q of −132 mb (Stone, IAEA, INDC(NDS)-0833, 2021).", "The isomer shift is against CaSnO₃ or SnO₂, from the density at the nucleus by a straight line that is fitted to the measured shifts of 27 sites. How well it ranks similar crystals hasn't been tested.", "Spin–orbit coupling is left out, which can move the gradients at and beside Tl and Sn. In our tests it moved some heavy elements' by next to nothing, and Bi's in Bi₂Se₃ by over half.", "The remaining notes are on the crystal's structure and ground state.", "Without spin–orbit coupling, the gap in r²SCAN+rVV10 of a halide of Tl or Pb is typically about 10% too narrow.", "With spin–orbit coupling a gap in r²SCAN+rVV10 is usually too narrow, so it needn't be nearer the real one than the gap without."], "values": {"sites": {"Sn": {"isomer_shift_mm_per_s": 3.77, "quadrupole_splitting_mm_per_s": 0.99, "Vzz_1e21_V_per_m2": -11.7, "asymmetry": 0.36, "Vzz_axis": "at 13° to its shortest bond (to Cl)"}}}, "structure": {"cell": {"a": 5.5, "b": 23.607, "c": 6.16}, "sites": [["Rb", "2a", 0, 0, 0], ["Tl", "4d", 0, 0.2886, 0.4253], ["Sn", "4d", 0, 0.3906, 0.0239], ["Cl", "2b", 0, 0.5, 0.139], ["Cl", "4d", 0, 0.1029, 0.5246], ["Cl", "4d", 0, 0.268, 0.9018], ["Cl", "4d", 0, 0.4159, 0.6275]], "relaxed_in": "r²SCAN+rVV10", "starting_structure": "a calculated one from the Alexandria database"}, "ground_state": {"method": "r²SCAN+rVV10", "program": "dft", "energy_above_hull_meV_per_atom": 73, "magnetic_order": "none"}, "notes_on_the_results": {"notes": ["By Löwdin's projections, Sn's valence shell holds 1.80 s and 1.47 p electrons, of which the p orbital along the axis of Vzz holds 0.55 electrons, and the two across it 0.46 each on average. These counts move charge from anions to cations, so they compare only between sites with like neighbours, and to about 0.03 electron. In our tests an imbalance of under 0.2 electron followed the gradient poorly. In a few test crystals an s electron was worth about +3.6 mm/s of shift, and a p electron −0.4."]}, "run_times": {"this_property": ["r²SCAN+rVV10 single point with electric field gradients (12 atoms, 100 k-points): 75 s on 4 vCPUs (Intel Xeon).", "r²SCAN+rVV10 single point (12 atoms, 100 k-points): 71 s on 4 vCPUs (Intel Xeon).", "Together these used 9.7 vCPU-minutes."]}}